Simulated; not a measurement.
{"material": "Ru2Al3", "structure_type": "Os2Al3 type", "space_group": "I4/mmm (139)", "method": "Plane-wave PAW DFT, on a perfect, fully ordered crystal. r²SCAN, PBEsol and RPBE each relaxed it at 0 K within its space group, and searched its primitive cell for a lower electronic or magnetic state. Each keeps its own lattice. The main method is r²SCAN, whose lattice and moments any further method takes, with no such search. Spin–orbit coupling is left out unless it's named. Each film or square line is a flawless single crystal at 295 K, with the bulk's bands, and with walls that are assumed to scatter every electron diffusely. Grain boundaries, liners, surface states and confinement are left out, so the narrowest widths only show that model's limit. It's solved in the relaxation-time approximation, in which each state takes the transport time of the nearest patch of the Fermi surface in the bulk's full Boltzmann solution for scattering by phonons. A mean is over 192 evenly spread orientations, as for long grains in series.", "lab_check": "This model passed its lab check on elemental metals' films. With diffuse faces the main method differed from 16 measured rises in resistivity of thin single-crystal films, of 6 elemental metals and nearly all from one laboratory, by 39% on average (12 too low), where our limit for passing is 50%, and gave about half of the one magnet's. It differed from 12 less certain values by a factor of 1.5 on average. An earlier study of this model missed a stricter limit on more films. Lines are unchecked. No compound has a firm check.", "conventional_cell_by_method": {"r²SCAN": {"a_A": 3.0771, "c_A": 14.286}, "PBEsol": {"a_A": 3.0726, "c_A": 14.2563}, "RPBE": {"a_A": 3.1187, "c_A": 14.4558}}, "primitive_cell_in_r²SCAN": {"vectors_A": [[-1.5385, 1.5385, 7.143], [1.5385, -1.5385, 7.143], [1.5385, 1.5385, -7.143]], "fractional_sites": [["Al", 0.0, 0.0, 0.0], ["Al", 0.8061, 0.8061, 0.0], ["Al", 0.1939, 0.1939, 0.0], ["Ru", 0.6058, 0.6058, 0.0], ["Ru", 0.3942, 0.3942, 0.0]]}, "largest_difference_from_a_fuller_solution_on_the_Cartesian_axes_at_5_to_20_nm_percent": {"r²SCAN": 1.2, "PBEsol": 1.2, "RPBE": 1.5, "r²SCAN with spin–orbit coupling": 1.9}, "widths_nm": [2, 3, 4, 5, 7, 10, 15, 20, 30, 50], "mean_resistivity_uohm_cm": {"r²SCAN": {"bulk": 11.3, "film": [54.6, 42.0, 35.3, 31.1, 25.9, 21.9, 18.5, 16.7, 14.9, 13.4], "line": [113.0, 80.1, 63.3, 53.1, 41.4, 32.4, 25.4, 21.8, 18.2, 15.3]}, "PBEsol": {"bulk": 11.8, "film": [54.6, 42.2, 35.5, 31.3, 26.3, 22.2, 18.9, 17.1, 15.3, 13.8], "line": [112.0, 79.1, 62.7, 52.7, 41.2, 32.5, 25.6, 22.1, 18.6, 15.8]}, "RPBE": {"bulk": 13.3, "film": [58.7, 45.5, 38.4, 33.9, 28.6, 24.3, 20.7, 18.9, 17.0, 15.4], "line": [118.0, 83.9, 66.7, 56.2, 44.2, 35.0, 27.7, 24.1, 20.4, 17.4]}, "r²SCAN with spin–orbit coupling": {"bulk": 12.2, "film": [56.8, 43.8, 36.9, 32.5, 27.2, 23.0, 19.5, 17.7, 15.8, 14.3], "line": [118.0, 83.4, 66.0, 55.4, 43.2, 34.0, 26.7, 23.0, 19.2, 16.3]}}, "least_and_most_of_the_orientations_tried_in_r²SCAN_uohm_cm": {"film": {"5 nm": [11.2, 57.4], "10 nm": [8.8, 40.1], "20 nm": [7.5, 30.6]}, "line": {"5 nm": [20.6, 105.0], "10 nm": [13.6, 61.4], "20 nm": [9.91, 40.1]}}, "by_top_face_in_r²SCAN_uohm_cm": {"(001), with the current along [100]": {"film": {"5 nm": 11.2, "10 nm": 8.8, "20 nm": 7.5}, "line": {"5 nm": 20.6, "10 nm": 13.6, "20 nm": 9.91}}, "(001), with the current at right angles to [100]": {"film": {"5 nm": 11.2, "10 nm": 8.8, "20 nm": 7.5}, "line": {"5 nm": 20.6, "10 nm": 13.6, "20 nm": 9.92}}, "(100), with the current along [010]": {"film": {"5 nm": 15.1, "10 nm": 11.0, "20 nm": 8.71}, "line": {"5 nm": 20.6, "10 nm": 13.6, "20 nm": 9.91}}, "(100), with the current at right angles to [010]": {"film": {"5 nm": 57.4, "10 nm": 40.1, "20 nm": 30.6}, "line": {"5 nm": 105.0, "10 nm": 61.4, "20 nm": 40.1}}, "(110), with the current along [1-10]": {"film": {"5 nm": 23.9, "10 nm": 16.3, "20 nm": 11.7}, "line": {"5 nm": 35.6, "10 nm": 21.0, "20 nm": 13.6}}, "(110), with the current at right angles to [1-10]": {"film": {"5 nm": 55.7, "10 nm": 39.5, "20 nm": 30.3}, "line": {"5 nm": 104.0, "10 nm": 61.1, "20 nm": 40.0}}, "(101), with the current along [010]": {"film": {"5 nm": 15.0, "10 nm": 11.0, "20 nm": 8.68}, "line": {"5 nm": 20.6, "10 nm": 13.6, "20 nm": 9.91}}, "(101), with the current at right angles to [010]": {"film": {"5 nm": 54.0, "10 nm": 38.3, "20 nm": 29.5}, "line": {"5 nm": 99.3, "10 nm": 58.6, "20 nm": 38.6}}, "(111), with the current along [1-10]": {"film": {"5 nm": 24.0, "10 nm": 16.3, "20 nm": 11.7}, "line": {"5 nm": 35.7, "10 nm": 21.1, "20 nm": 13.6}}, "(111), with the current at right angles to [1-10]": {"film": {"5 nm": 55.2, "10 nm": 38.9, "20 nm": 29.9}, "line": {"5 nm": 102.0, "10 nm": 59.8, "20 nm": 39.3}}}, "mean_resistivity_of_a_10_nm_line": {"range_across_methods_as_percent_of_their_mean": 7.7, "over_copper's_in_the_same_functional": {"r²SCAN": 3.99, "PBEsol": 4.05, "RPBE": 4.03, "r²SCAN with spin–orbit coupling": 4.18}}, "mean_resistivity_of_a_5_nm_line": {"range_across_methods_as_percent_of_their_mean": 6.4, "over_copper's_in_the_same_functional": {"r²SCAN": 3.66, "PBEsol": 3.67, "RPBE": 3.64, "r²SCAN with spin–orbit coupling": 3.82}}, "run_times": ["r²SCAN relaxation of the crystal, with a search for lower electronic states, in the DFT code (5 atoms): 449 s on 16 vCPUs (AMD EPYC).", "PBEsol relaxation of the crystal, with a search for lower electronic states, in the DFT code (5 atoms): 201 s on 32 vCPUs (AMD EPYC).", "RPBE relaxation of the crystal, with a search for lower electronic states, in the DFT code (5 atoms): 162 s on 32 vCPUs (AMD EPYC).", "r²SCAN phonons and phonon-limited resistivity, in the DFT code (5 atoms): 2,594 s on 32 vCPUs (AMD EPYC).", "PBEsol phonons and phonon-limited resistivity, in the DFT code (5 atoms): 1,059 s on 32 vCPUs (AMD EPYC).", "RPBE phonons and phonon-limited resistivity, in the DFT code (5 atoms): 1,323 s on 32 vCPUs (AMD EPYC).", "phonons and phonon-limited resistivity in the DFT code, with no result as it passed its time limit: 18,004 s on 32 vCPUs (AMD EPYC).", "r²SCAN with spin–orbit coupling phonons and phonon-limited resistivity, in the DFT code (5 atoms): 579 s on one H200."]}